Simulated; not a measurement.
{"formula": "Li2Nd2Si3", "space_group": "Cmcm", "property": "electric field gradients and quadrupole couplings", "method": {"name": "r²SCAN", "program": "our DFT code", "known_error": "In our tests on 74 crystals, 83 quadrupole couplings of various elements lay typically 10% from the measured ones, and within 25% four times in five, though small ones can be far off."}, "notes": ["The gradients are for atoms at rest. Vzz is the tensor's principal value of largest size. A coupling is the size of eQVzz/h, for the isotope's tabulated quadrupole moment Q (Stone, IAEA, INDC(NDS)-0833, 2021). A site's number counts its element's sites in the structure's order.", "In our tests on five metals of lanthanides with 4f in the core, each relaxed in both codes, our DFT code's and VASP's gradients at atoms other than the lanthanide and Pt differed by up to a quarter, and small ones and their asymmetries by more.", "Any hyperfine field from the 4f moments of Nd is left out.", "The remaining notes are on the crystal's structure and ground state.", "Nd is calculated as trivalent, with its 4f electrons held in the core, so their moment and levels are left out. Its PAW file is pslibrary's, regenerated with an added f projector that was set by agreement with VASP."], "caution": "Some of these results are doubtful; see the notes after them.", "structure": {"cell": {"a": 4.412, "b": 18.525, "c": 6.825}, "sites": [["Li", "8f", 0, 0.1887, 0.0605], ["Nd", "4c", 0, 0.3416, 0.25], ["Nd", "4c", 0, 0.5525, 0.25], ["Si", "4c", 0, 0.7197, 0.25], ["Si", "8f", 0, 0.0574, 0.5759]], "relaxed_in": "r²SCAN", "starting_structure": "a calculated one from the Materials Project"}, "values": {"sites": {"Li": {"Vzz_1e21_V_per_m2": -0.06, "asymmetry": 0.15, "Vzz_axis": "along a", "isotope": "7Li", "quadrupole_coupling_size_MHz": 0.054, "highest_NQR_line_MHz": 0.027}, "Nd1": {"Vzz_1e21_V_per_m2": null}, "Nd2": {"Vzz_1e21_V_per_m2": null}, "Si1": {"Vzz_1e21_V_per_m2": 2.79, "asymmetry": 0.01}, "Si2": {"Vzz_1e21_V_per_m2": 1.92, "asymmetry": 0.61}}}, "ground_state": {"method": "r²SCAN", "program": "our DFT code", "energy_above_hull_meV_per_atom": 0, "magnetic_order_without_4f_moments": "none"}, "notes_on_the_results": {"notes": ["In 10²¹ V/m², Vzz comes out as +7.66 (asymmetry 0.49) at Nd1 and +5.93 (asymmetry 0.01) at Nd2. That isn't given as a value, since the 4f electrons are frozen as a round shell, which leaves out their own gradient.", "At Si1 and Si2, a coarser mesh of k-points may change the gradient by up to a quarter, or by 0.04 × 10²¹ V/m² where it is small."]}, "run_times": {"this_property": ["Our DFT code, r²SCAN single point with electric field gradients, 2 runs (14 atoms): 6 s (360 k-points) and 11 s (756 k-points) on 16 vCPUs (AMD EPYC)."]}}